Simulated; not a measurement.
{"formula": "Sr5Bi3", "space_group": "P6_3/mcm", "property": "relaxed structure and formation energy", "method": {"name": "r²SCAN+rVV10", "program": "dft", "known_error": "On compounds with a large volume per atom in our tests, it missed measured formation enthalpies by 0.06 eV per atom and volumes by 1.7% on average. Its competing phases and elements may have used one too. Put on one zero, their energies agreed within 0.13 meV per atom in nine of ten, but about one magnetic run in fifty ended in another state."}, "notes": ["A learned potential took the relaxation's first steps, and DFT finished it. No distortion of lower symmetry was looked for, except any that an order of spins or orbitals brings, so the crystal may be unstable against one.", "The hull is built from a list of measured and predicted phases of these elements, in the same method. Most of those were relaxed by a learned potential and then loosely by DFT, which in a few left the potential's cell as it was.", "Without spin–orbit coupling, which lowers free atoms of Tl, Pb, Bi and Po, the cohesive energy is too high.", "The states at the Fermi level are averaged over about 0.1 eV.", "A label such as Sr1 counts that element's sites, in the structure's order.", "r²SCAN+rVV10 can give a metal moments that are too large, or that the real one lacks, and can choose the wrong order."], "caution": "Some of these results are doubtful; see the notes after them.", "values": {"formation_energy_eV_per_atom": -1.096, "energy_above_hull_meV_per_atom": 0, "cohesive_energy_eV_per_atom": 3.27, "band_gap_eV": 0.0, "states_at_fermi_level_per_eV_per_atom": 0.05, "unenhanced_sommerfeld_coefficient_mJ_per_K2_per_mol_of_atoms": 0.12, "density_g_per_cm3": 5.84, "volume_Å3_per_atom": 37.87, "magnetic_order": "ferromagnetic", "kind_of_order_is_decided_in_this_method": false, "net_moment_μB_per_formula_unit": 0.96, "formation_energy_with_spin_orbit_eV_per_atom": -1.074, "band_gap_with_spin_orbit_eV": 0.0, "states_at_fermi_level_with_spin_orbit_per_eV_per_atom": 0.04, "dimensions_of_bonding": 3, "is_polar": false, "nearest_neighbours_Å": {"Sr–Bi": 3.32}, "neighbours": {"Sr1": "6 Bi at 3.52 Å and 8 Sr (2 at 3.74 and 6 at 4.13 Å)", "Sr2": "5 Bi (2 at 3.32, 1 at 3.46 and 2 at 3.97 Å) and 6 Sr (4 at 4.13 and 2 at 4.22 Å)", "Bi": "9 Sr (7 at 3.32 to 3.52 and 2 at 3.97 Å)"}, "lowest_mixture_of_other_formulas": [{"formula": "Sr3Bi2", "space_group": "R-3", "share_of_atoms": 0.625, "formation_energy_eV_per_atom": -1.116, "structure_is_by_analogy": true}, {"formula": "Sr2Bi", "space_group": "I4/mmm", "share_of_atoms": 0.375, "formation_energy_eV_per_atom": -0.949, "structure_is_from": "the Materials Project"}], "energy_above_that_mixture_meV_per_atom": null}, "measured": ["Measured: density 5.77 g/cm³ (Mn5Si3 type, X-ray diffraction)."], "structure": {"cell": {"a": 9.672, "c": 7.479}, "sites": [["Sr", "4d", "1/3", "2/3", 0], ["Sr", "6g", 0.2518, 0, 0.25], ["Bi", "6g", 0.6097, 0, 0.25]], "relaxed_in": "r²SCAN+rVV10", "before_relaxation": {"source": "a calculated one from the Materials Project", "space_group": "P6_3/mcm", "cell": {"a": 9.734, "c": 7.572}, "sites": [["Sr", "4d", "1/3", "2/3", 0], ["Sr", "6g", 0.2522, 0, 0.25], ["Bi", "6g", 0.6101, 0, 0.25]]}}, "notes_on_the_results": {"notes": ["The values with spin–orbit coupling rest on a further run, with no atom moved and the spins started along c. All the others leave it out. In our tests on four compounds of Pb, formation energies lay 0.12 eV per atom below measured enthalpies on average without the coupling, and 0.03 below with it. The coupling's change in the states at the Fermi level is only rough, above all near a band's edge, since its tetrahedra aren't corrected for the bands' curvature. The states vary steeply with energy near the Fermi level, so their average can be far from the density at that level itself.", "The formation energy is relative to fcc Sr (ferromagnetic in r²SCAN+rVV10, unlike the real metal; the moments lower it by about 8 meV per atom) and rhombohedral Bi.", "Another structure of this formula, one from the Materials Project in space group Pnma, lies 3 meV per atom above the crystal, which counts as a tie, and has nearly the same volume.", "The relaxed crystal is itself among the listed phases, one from the Materials Project, and the Materials Project or the COD lists a sample in its space group.", "The magnetic order is undecided, since a rougher run with opposed spins, which are slight within the atomic spheres, ended near or below parallel spins and wasn't followed up.", "It has no gap, as the valence and conduction bands overlap, by at least 0.25 eV.", "With spin–orbit coupling it has no gap, as the valence and conduction bands, of both spins together, overlap by at least 0.09 eV. Without it there is none, as they overlap by at least 0.25 eV. The two overlaps come from different k-points, so a change in them needn't all be the coupling's."]}, "run_times": {"relaxation_and_ground_state": ["r²SCAN+rVV10 single point, 8 runs (16 atoms): from 11 s (80 k-points, light settings) to 1.7 min (80 k-points, spin-polarised, light settings) on 4 vCPUs, summing to 5.6 min.", "r²SCAN+rVV10 single point, 2 runs (32 atoms, spin-polarised, light settings): 3 s (40 k-points) and 3 s (48 k-points) on one H100 GPU.", "r²SCAN+rVV10 relaxation (16 atoms, 80 k-points, spin-polarised, 6 steps): 4 s on one H100 GPU.", "r²SCAN+rVV10 relaxation (16 atoms, 175 k-points, spin-polarised, 2 steps): 13 s on 16 vCPUs (AMD EPYC).", "r²SCAN+rVV10 relaxation, 2 runs (16 atoms): 18 s (175 k-points, 2 steps) and 24 s (80 k-points, 5 steps) on 4 vCPUs (AMD EPYC 9R45).", "r²SCAN+rVV10 single point with band energies (16 atoms, 175 k-points, bands at 64 k-points, spin-polarised): 25 s on 16 vCPUs (AMD EPYC).", "r²SCAN+rVV10 single point with band energies, 3 runs (16 atoms, 175 k-points, spin-polarised): from 3 s (bands at 6 k-points) to 3 s (bands at 14 k-points) on one H100 GPU, summing to 10 s.", "r²SCAN+rVV10 single point with density of states (16 atoms, 36 k-points, 288-point k-mesh for the density of states, spin-polarised): 65 s on 4 vCPUs (Intel Xeon 6975P-C).", "r²SCAN+rVV10+SOC single point with density of states (16 atoms, 36 k-points, 288-point k-mesh for the density of states): 20 s on one H100 GPU.", "r²SCAN+rVV10+SOC single point with band energies (16 atoms, 36 k-points, bands at 13 k-points): 16 s on one H100 GPU.", "Together these used 40 vCPU-minutes and 56 s of an H100."]}}